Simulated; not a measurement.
{"formula": "TaFe6P4", "space_group": "P-6m2", "property": "magnetic moments under pressure", "method": {"name": "r²SCAN, from cells of slightly less and more volume with the shape and atoms relaxed, at 0 K", "program": "dft", "known_error": "In our tests of r²SCAN on three strongly magnetic metals, the net moment's fall with pressure was within 12% of the measured one in two of them, but three times too small in YFe₂, and in 29 crystals whose d ln m/d ln V was 1 or more, another meta-GGA found no magnetic order in half, and typically differed by a factor of two in the rest."}, "notes": ["The values leave out spin–orbit coupling.", "The remaining notes are on the crystal's structure and ground state.", "r²SCAN puts the magnetic metals Cr, Fe and Co too low in energy beside many of their compounds, so one that has been made can seem unstable, most of all where that element is among its competing phases.", "r²SCAN can give a metal moments that are too large, or that the real one lacks, and can choose the wrong order."], "caution": "The crystal's structure or ground state is in some doubt; see the notes after the results.", "structure": {"cell": {"a": 6.519, "c": 3.478}, "sites": [["Ta", "1a", 0, 0, 0], ["Fe", "3j", 0.5397, 0.4603, 0], ["Fe", "3k", 0.1994, 0.8006, 0.5], ["P", "1c", "1/3", "2/3", 0], ["P", "3k", 0.8189, 0.1811, 0.5]], "relaxed_in": "r²SCAN", "starting_structure": "a guess, made by putting other elements into another crystal's structure, and relaxing or resizing it with learned potentials"}, "values": {"log_moment_slope_with_log_volume": 3.12, "hydrostatic_bulk_modulus_GPa": 156}, "ground_state": {"method": "r²SCAN", "program": "dft", "energy_above_hull_meV_per_atom": 88, "magnetic_order": "antiferromagnetic"}, "notes_on_the_results": {"notes": ["With 2% less and more volume (steps of 0.02 in ln V), and the shape and atoms relaxed, in the same magnetic order, the pressure changes by +3.26 and −2.99 GPa, which is a bulk modulus of 156 GPa. Each 1% of volume changes a by 0.38% and c by 0.24%.", "The integral of the spin density's size, which is 1.03 μB per atom, changes by −6.42% when squeezed and by +6.06% when stretched, so d ln m/d ln V is 3.12.", "The remaining notes are on the crystal's structure and ground state.", "In its magnetic order, a distortion shifts atoms by up to 0.06 Å, which is averaged out in the structure that is given."]}, "run_times": {"this_property": ["r²SCAN relaxation in a fixed cell, 5 runs (22 atoms, 448 k-points, spin-polarised): from 25 s (1 step) to 77 s (5 steps) on 16 vCPUs (AMD EPYC), summing to 4.5 min."]}}